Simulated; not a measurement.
{"formula": "Cd2Si2AsP3", "space_group": "C2", "property": "electronic permittivity and Born charges", "method": {"name": "HSE06 perturbation theory, with the ions held, on the structure from r²SCAN", "program": "dft", "known_error": "In our tests of HSE06 on 19 crystals without moments, the electronic permittivity was typically 2% from the measured one, and at worst 35% too low."}, "notes": ["The indices and the reflectance, at normal incidence, hold well below the gap and above the vibrations, and the polarisability is by Clausius and Mossotti's relation. A single permittivity is a mean over directions, and the single index and the reflectance follow from the mean electronic permittivity. The principal indices are listed lowest first, and the birefringence is their spread.", "Tensors have x along a and y in the plane of a and b, and a Born tensor is that of the atom at its site's listed position, with a row for each direction of the field. An element's sites are numbered in the structure's order.", "The structure's stability wasn't tested in HSE06.", "The remaining notes are on the crystal's structure and ground state.", "The gap in r²SCAN is typically 20 to 30% too narrow, by our tests."], "structure": {"cell": {"a": 12.007, "b": 5.73, "c": 5.77, "beta": 118.15}, "sites": [["Cd", "4c", 0.1289, 0, 0.8714], ["Si", "4c", 0.1271, 0.487, 0.3822], ["As", "2a", 0, 0.7015, 0], ["P", "2b", 0, 0.2859, 0.5], ["P", "4c", 0.2497, 0.2394, 0.2969]], "relaxed_in": "r²SCAN", "starting_structure": "a calculated one from the Open Quantum Materials Database"}, "values": {"electronic_permittivity": 9.38, "refractive_index": 3.06, "principal_refractive_indices": [3.032, 3.073, 3.081], "birefringence": 0.049, "reflectance_below_the_gap": 0.258, "electronic_polarisability_Å3_per_formula_unit": 30.8, "electronic_permittivity_tensor": [[9.22, 0, -0.09], [0, 9.44, 0], [-0.09, 0, 9.47]], "born_charges_e": [{"site": "Cd", "mean": 2.04, "tensor": [[1.82, 0.04, -0.21], [0.04, 2.21, 0.02], [-0.22, 0.01, 2.09]]}, {"site": "Si", "mean": 2.21, "tensor": [[2.3, 0.04, 0.1], [-0.05, 2.14, 0.18], [0.06, -0.08, 2.21]]}, {"site": "As", "mean": -1.84, "tensor": [[-1.65, 0, 0.09], [0, -1.86, 0], [-0.07, 0, -2.02]]}, {"site": "P1", "mean": -2.23, "tensor": [[-2.43, 0, 0.12], [0, -2.18, 0], [0.24, 0, -2.07]]}, {"site": "P2", "mean": -2.22, "tensor": [[-2.07, 0.16, 0.02], [0.3, -2.34, 0.16], [0.07, 0.09, -2.25]]}]}, "ground_state": {"method": "r²SCAN", "program": "dft", "energy_above_hull_meV_per_atom": 3, "magnetic_order": "none"}, "notes_on_the_results": {"notes": ["The field's k-mesh was a little too coarse. So the response is corrected by two thirds of the change that r²SCAN shows from that mesh to a converged one, since HSE06's electronic permittivity changed by about that share in our tests. Uncorrected, its mean is 9.22."]}, "run_times": {"this_property": ["HSE06 single point (8 atoms, 3×3×3 k-mesh): 28 s on 16 vCPUs (Intel Xeon).", "HSE06 DFPT permittivity and Born charges with their ground state, 2 runs (8 atoms): 5.2 min (3×3×3 k-mesh) and 29 min (5×5×5 k-mesh) on 16 vCPUs (Intel Xeon).", "r²SCAN DFPT permittivity and Born charges with their ground state (8 atoms, 3×3×3 k-mesh): 51 s on 4 vCPUs (AMD EPYC).", "r²SCAN DFPT permittivity and Born charges with their ground state, 2 runs (8 atoms): 89 s (5×5×5 k-mesh) and 2.4 min (96 k-points, 768-point k-mesh for the field's response in a reduced basis) on 16 vCPUs.", "Together these used 10 vCPU-hours."]}}